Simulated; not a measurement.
{"formula": "Mg5CdS6", "space_group": "C2/m", "property": "Raman spectrum", "method": {"name": "harmonic modes at Γ, from force constants, Born charges and Raman tensors by perturbation theory in r²SCAN, with Placzek's formula for a powder's areas at 532 nm and 300 K, off resonance", "program": "The DFT code, with our own scripts for the modes, their symmetries and their areas", "known_error": "In our tests on 40 insulators, half of 110 measured Raman lines were met within 1.4%, and nine in ten within 7%; the line of largest area was the one that is measured strongest in 8 of 10 crystals (whose spectra we took from memory), and no efficiency was set against a measured one."}, "notes": ["Strongest means of largest area. Widths aren't calculated, and a narrow line may stand taller.", "Only a few kinds of bond are examined in naming a mode's motion, so it may also stretch others.", "The remaining notes are on the crystal's structure and ground state.", "The gap in r²SCAN is typically 20 to 30% too narrow, by our tests."], "caution": "Some of these results are doubtful; see the notes after them.", "structure": {"cell": {"a": 6.436, "b": 11.143, "c": 6.434, "beta": 109.52}, "sites": [["Mg", "2a", 0, 0, 0], ["Mg", "4g", 0, 0.3349, 0], ["Mg", "4h", 0, 0.1674, 0.5], ["Cd", "2d", 0, 0.5, 0.5], ["S", "4i", 0.244, 0, 0.7561], ["S", "8j", 0.2448, 0.1704, 0.2466]], "relaxed_in": "r²SCAN", "starting_structure": "a calculated one from the Alexandria database"}, "values": {"lines_allowed_by_symmetry": 15, "strongest_line_cm-1": 223, "strongest_line_percent_of_area": 14, "strongest_line_efficiency_1e-9_per_cm_per_sr": 28, "total_efficiency_1e-9_per_cm_per_sr": 190, "lines": [{"frequency_cm-1": 166, "symmetry": "Bg", "area_percent_of_strongest": 11, "kinetic_energy_and_motion": "S 64%, Mg 36%"}, {"frequency_cm-1": 167, "symmetry": "Bg", "area_percent_of_strongest": 88, "kinetic_energy_and_motion": "S 74%, Mg 26%"}, {"frequency_cm-1": 167, "symmetry": "Ag", "area_percent_of_strongest": 84, "kinetic_energy_and_motion": "S 97%"}, {"frequency_cm-1": 175, "symmetry": "Bg", "area_percent_of_strongest": 14, "kinetic_energy_and_motion": "Mg 82%, S 18%"}, {"frequency_cm-1": 179, "symmetry": "Ag", "area_percent_of_strongest": 22, "kinetic_energy_and_motion": "Mg 65%, S 35%"}, {"frequency_cm-1": 180, "symmetry": "Bg", "area_percent_of_strongest": 3, "kinetic_energy_and_motion": "Mg 76%, S 24%"}, {"frequency_cm-1": 220, "symmetry": "Bg", "area_percent_of_strongest": 64, "kinetic_energy_and_motion": "S 56%, Mg 44%; stretches Mg–S"}, {"frequency_cm-1": 223, "symmetry": "Ag", "area_percent_of_strongest": 100, "kinetic_energy_and_motion": "S 79%, Mg 21%"}, {"frequency_cm-1": 249, "symmetry": "Bg", "area_percent_of_strongest": 11, "kinetic_energy_and_motion": "S 50%, Mg 50%"}, {"frequency_cm-1": 256, "symmetry": "Ag", "area_percent_of_strongest": 44, "kinetic_energy_and_motion": "Mg 70%, S 30%"}, {"frequency_cm-1": 263, "symmetry": "Bg", "area_percent_of_strongest": 52, "kinetic_energy_and_motion": "Mg 66%, S 34%; stretches Mg–S"}, {"frequency_cm-1": 271, "symmetry": "Bg", "area_percent_of_strongest": 21, "kinetic_energy_and_motion": "S 81%, Mg 19%; stretches Mg–S"}, {"frequency_cm-1": 274, "symmetry": "Ag", "area_percent_of_strongest": 68, "kinetic_energy_and_motion": "S 81%, Mg 19%; stretches Mg–S"}, {"frequency_cm-1": 284, "symmetry": "Ag", "area_percent_of_strongest": 50, "kinetic_energy_and_motion": "S 85%, Mg 15%; stretches Mg–S"}, {"frequency_cm-1": 309, "symmetry": "Ag", "area_percent_of_strongest": 69, "kinetic_energy_and_motion": "S 93%"}], "optical_modes_by_where_symmetry_allows_them": {"Raman": "7Ag + 8Bg", "infrared": "7Au + 11Bu"}, "mean_electronic_permittivity": 5.28}, "ground_state": {"method": "r²SCAN", "program": "dft", "energy_above_hull_meV_per_atom": 26, "magnetic_order": "none"}, "notes_on_the_results": {"notes": ["The line at 167 cm⁻¹ is 88% as strong as the strongest, so a small error could make them change places.", "In the vibration at 223 cm⁻¹, with the largest move of an atom taken as 0.1 Å, the first-order changes of length include −0.05 to +0.10 Å for Mg–S (2.56 to 2.64 Å long, and changing most at 2.56) and −0.10 to +0.01 Å for Cd–S (2.68 to 2.69 Å long).", "For the three strongest lines, the sites with at least 15% of the kinetic energy are: S1 (55%) and S2 (24%) in the Ag line at 223 cm⁻¹; S2 (59%), Mg2 (17%) and S1 (15%) in the Bg line at 167 cm⁻¹; S2 (73%) and S1 (25%) in the Ag line at 167 cm⁻¹. An element's sites are numbered in the structure's order.", "With a least direct gap of only 2.67 eV in r²SCAN, the Raman strengths are rough, and in our test a gap of 1.2 eV gave ZnO the wrong strongest line. They grow fast as a gap narrows, so any error in the gap shows in them, and a laser of 2.33 eV that is near the real gap, or above it, gives other strengths, by resonance.", "A separate calculation of its harmonic spectrum, by frozen waves, found no imaginary mode at its own wavevectors."]}, "run_times": {"this_property": ["r²SCAN DFPT Γ-point phonons, permittivity and Born charges with their ground state (12 atoms, 80 k-points, further k-points of its own for the field's response): 46 s on 16 vCPUs (AMD EPYC).", "r²SCAN DFPT Raman tensors and χ⁽²⁾ with their ground state (12 atoms, 4×4×4 k-mesh, 5×5×5 k-mesh for the density and further k-points of its own for the field's response): 87 s on 16 vCPUs (AMD EPYC).", "Together these used 35 vCPU-minutes."]}}